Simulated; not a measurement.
{"property": "binding of a point defect to a dislocation", "host": "InP", "host_structure": "zinc-blende", "dislocation": "perfect 60° dislocation", "burgers_vector": "1/2⟨110⟩, 4.18 Å long", "line": "⟨110⟩", "glide_plane": "{111}", "core": "P core", "form": "glide set, with a 5/7 ring and a single period (rings as seen along the line)", "defect": "O in place of P", "series": ["Substitutes for P, and its vacancy, at the perfect 60° dislocation (P core) in InP, by defect", "O in place of P at the dislocations of InP, by dislocation"], "definition": "The defect's energy in the perfect crystal less that at its best place found at the core, each over the same cell without it, so that a positive value means attraction. The defect is defined by the atoms added and removed, and may take any shape. The main value has the Fermi level 63% of the way up each method's own gap, which is about as near to the middle as the clean cores stay neutral in HSE06, and on each side the charge that HSE06 makes stable there, among those found. The cores' own bands keep their filling.", "cell": "A periodic cell of 576 atoms, 16.7 Å long along the line, has two straight dislocations of opposite sign. Each lies 20 Å from the nearest other, and the cell was strained to cancel its mean stress, except along the line. They were begun undissociated, and the cell is too small for widely split partials. The two cores are chemically unlike, and can carry opposite charges, which shifts each one's electrostatic potential. One dislocation takes the defect.", "method": "Plane-wave PAW DFT in our DFT code, at 0 K, with no vibrations or spin–orbit coupling. Every run has a cutoff of 330 eV (the middle of its fade, and below the program's default for many elements) and Gaussian smearing of 0.01 eV. r²SCAN relaxed the structures, at its own lattice. The values in HSE06 and a dielectric-dependent r²SCAN hybrid (10.3% exact exchange, which is 1/ε∞ in r²SCAN) are single points on those. Each supercell's energy follows our DFT code's search for lower electronic states, magnetic ones included. The reference is a perfect supercell of 576 atoms with the same length along the line. Forces are under 0.02 eV/Å, at the k-point (¼, ¼, ¼). Charged cells have Kumagai and Oba's correction, with r²SCAN's static permittivity (a mean of 12.7), and the two cells are aligned by the potential at the atoms farthest from the cores. A charge counts only where our own test finds its carriers bound to the defect, and not spread through the cell or along a core. A carrier that only a hybrid's own relaxation would trap is missed.", "search": "At the core the learned potential PET-MAD made 57 relaxations, from unlike sites and from random leaps. At each charge of the main search another learned potential relaxed 37 starts. DFT relaxed 22 structures: the lowest of those and some sites picked for their strain or bonding, and at other charges its own lowest and some with a bond opened. The perfect crystal was searched likewise, with 8 in DFT.", "known_errors": "This kind of calculation missed its small check against measurements. In Si, r²SCAN binds neutral O 44% and neutral B 90% more strongly than measured, and neutral Au 53% more weakly, though measurements average over sites. A weaker check of sites, mostly against images of nitride alloys, passed with 9 of 10: in eight cases in GaN, AlN and diamond (four from one experiment) r²SCAN puts the solute on the observed side of the core, as its size alone would, and in GaN it picks the dislocation that gathers more Al, but not the one that gathers more Mg. Binding energies in other hosts, and the charge levels, are unchecked. In 15 repeats, a cell with 1.8 times the atoms changed r²SCAN's binding by 0.025 eV (3%) on average, and by up to 0.08 eV (20%) for a charged dopant in GaAs. In 5, a longer line changed it by 0.016 eV (1%) on average. In 29 random cases, two searches from different seeds, one twice as wide and neither with exchanges of atoms, gave main values within 0.05 eV in 25. For a vacancy and an interstitial in SiC they differed by 0.6 and 0.7 eV (19 and 66%). In 6 cases the energy at some charge differed by over 0.1 eV, so the other charges and the levels are less sure. On 67 bindings in 14 semiconductors, r²SCAN in VASP differed by 0.024 eV (2%) on average, and at most by 0.18 eV (43%), for Cu in InP. That leaves out five in which VASP ended in another spin state, and those in which it gave no value. In 58 tests of r²SCAN, PBEsol and RPBE on small cells, these settings gave forces within 0.5% of those at 600 eV with the default cores.", "doubts": ["A charged defect's binding here includes the electrostatic potential of a charged line, which depends on the distance to the other core, and in a real crystal on its screening."], "charge": {"at_the_core": 1, "in_the_perfect_crystal": 1}, "binding_energy_eV": {"r²SCAN": 1.71, "HSE06": 1.9, "dielectric-dependent r²SCAN hybrid": 1.86}, "agreement": "All find attraction. They span 0.19 eV, or 10% of their mean size.", "by_charge": {"+1": {"r²SCAN at the core": "3 In at 2.12–2.15 Å, 0.0 μB", "r²SCAN in the perfect crystal": "4 In at 2.35–2.36 Å, 0.0 μB", "binding_eV": {"r²SCAN": 1.71, "HSE06": 1.9}}, "0": {"r²SCAN at the core": "3 In at 2.11–2.18 Å, 1.0 μB, but not stable while the clean core is neutral, so the core itself may hold these carriers", "r²SCAN in the perfect crystal": "4 In at 2.30–2.31 Å, 1.0 μB"}, "−1": {"r²SCAN at the core": "3 In at 2.11–2.18 Å, 0.0 μB, but not stable while the clean core is neutral, so the core itself may hold these carriers", "r²SCAN in the perfect crystal": "4 In at 2.27 Å, 0.0 μB, and metastable, as freeing carriers to a band gains 0.11 eV"}, "−3": {"r²SCAN at the core": "changes the other dislocation's bonds, probably by passing carriers to it", "r²SCAN in the perfect crystal": "leaves electrons in a band"}}, "charge_levels": {"about": "Transitions between the charges that count, in eV above the perfect crystal's valence edge, so with no shallow, hydrogen-like ones. HSE06 has only the charges that r²SCAN makes stable in or near its gap, at the core or in the crystal. The core's are given only within the window in which the clean core stays neutral, as judged by the clean array's bands and by opening or forming a bond to trap two carriers, with like trials of one.", "r²SCAN": {"crystal's_gap": 1.03, "in_the_perfect_crystal": {"+1/0": 0.87}, "window": [0.53, 0.89], "at_the_core": "none found", "binding_eV_with_the_Fermi_level_at_the_window's_ends": [1.71, 1.69]}, "HSE06": {"crystal's_gap": 1.36, "in_the_perfect_crystal": {"+1/0": 1.14}, "window": [0.81, 1.2], "at_the_core": "none found", "binding_eV_with_the_Fermi_level_at_the_window's_ends": [1.9, 1.84]}}, "by_place": {"about": "r²SCAN's binding at each unlike place that it relaxed, with the charge +1 there and in the perfect crystal.", "columns": ["x from the core's middle (Å)", "y", "the clean site's volume (% over the crystal's)", "nearest atoms", "binding (eV)"], "rows": [[-1.7, -0.2, -9.4, "3 In at 2.12–2.15 Å", 1.71], [-0.6, -3.4, -7.0, "4 In at 2.24–2.37 Å", 1.24], [-0.5, -3.6, -7.0, "3 In at 2.14–2.17 Å", 1.19], [1.0, -0.4, 1.0, "1 P at 1.66 Å", 1.12], [4.9, -0.1, -1.2, "3 In at 2.14–2.16 Å", 1.11], [-0.8, -0.5, -9.4, "1 P + 2 In at 1.67–2.31 Å", 0.71], [-2.0, -0.1, -9.4, "3 In at 2.11–2.14 Å", 0.49], [-2.1, 3.4, 6.7, "3 In at 2.17–2.19 Å", 0.23], [11.0, 10.5, -0.1, "4 In at 2.33–2.36 Å", 0.0, "between the dislocations"]]}, "structures_in_r²SCAN": {"about": "Of the main states. Atoms are given in Å from the guest, with z along the line, and at the core y normal to {111}. The crystal's nearest neighbours are 2.56 Å apart. A Löwdin charge depends on its basis, and suits only a comparison of the two places.", "clean_core": {"period_ang": 4.18, "in_8.35_ang_of_line": {"rings_of_3_4_5_or_7_atoms": {"5": 2, "7": 6}, "atoms_without_their_four_usual_neighbours": {"P bonded to 2 In and 1 P": 2, "P bonded to 3 In and 1 P": 2}}, "shortest_and_longest_bonds_ang": {"In–P": [2.49, 2.72], "P–P": [2.21, 2.21]}, "least_and_greatest_bond_angle_deg": [83, 136]}, "at_the_core": {"ang_from_the_core's_middle": 1.7, "side": "level with its middle", "clean_site's_Voronoi_volume_percent_over_the_crystal's": -9.4, "clean_site's_neighbours": {"In": 3, "P": 1}, "electron's_potential_energy_at_the_clean_site_over_the_far_atoms'_eV": -0.2, "nearest_atoms": "3 In at 2.12–2.15 Å", "ang_off_its_site": 0.8, "host_atoms_that_moved_over_0.3_bonds": 1, "Lowdin_charge_e": -0.76, "moment_added_to_the_cell_muB": 0.0, "charge_correction_eV": 0.06, "atoms": ["O 0.00 0.00 0.00", "In -0.42 1.06 -1.78", "In -0.09 -2.12 -0.15", "In 0.09 0.98 1.91", "P 2.76 0.05 1.96", "P -2.60 0.34 2.20", "P -2.91 0.36 -1.93", "P 2.57 0.19 -2.62", "P 0.94 -3.17 1.90", "P 0.71 0.10 -3.84", "P -2.43 -3.07 -0.05", "P 0.40 3.57 -1.75", "P 0.99 -3.24 -2.18", "In -3.89 1.26 0.22", "P 0.48 3.59 2.29", "In 3.30 -2.42 1.56", "P 0.61 0.16 4.34", "In -3.46 -2.09 2.04"]}, "in_the_perfect_crystal": {"nearest_atoms": "4 In at 2.35–2.36 Å", "ang_off_its_site": 0.0, "host_atoms_that_moved_over_0.3_bonds": 0, "Lowdin_charge_e": -0.72, "moment_added_to_the_cell_muB": 0.0, "charge_correction_eV": 0.06, "atoms": ["O 0.00 0.00 0.00", "In 0.00 -2.35 0.00", "In 2.22 0.78 0.00", "In -1.11 0.78 -1.93", "In -1.11 0.78 1.93", "P 1.18 -3.32 -2.06", "P -1.17 3.34 -2.03", "P 1.18 -3.32 2.06", "P -3.54 -0.01 -2.03", "P 3.53 -0.01 -2.06", "P 3.53 -0.01 2.06", "P -1.17 3.34 2.03", "P -3.54 -0.01 2.03", "P 2.35 3.35 0.00", "P -2.37 -3.33 0.00", "P 0.01 -0.01 -4.10", "P 0.01 -0.01 4.10"]}}, "run_times": ["r²SCAN relaxation of the host alone in the dipole's cell, with a search for lower electronic states, in our DFT code (576 atoms): 53 s on one H200.", "a search of a defect's sites and shapes, with the learned potential PET-MAD, 2 runs (576 atoms): 242 to 382 s each on 16 vCPUs (AMD EPYC).", "r²SCAN relaxation of the defect in the dipole's cell, with a search for lower electronic states, in our DFT code, 22 runs (576 atoms): 52 to 174 s each on one H100.", "relaxations with a learned potential, and not DFT, 8 runs (576 atoms): 4 to 12 s each on one shared H100.", "r²SCAN relaxation of the host after the guest has left, in the dipole's cell, with a search for lower electronic states, in our DFT code, 5 runs (576 atoms): 58 to 72 s each on one H100.", "HSE06 single point of the defect in the dipole's cell, with a search for lower electronic states, in our DFT code, 2 runs (576 atoms): 135 to 137 s each on one H100.", "HSE06 single point of the host alone in the dipole's cell, with a search for lower electronic states, in our DFT code (576 atoms): 116 s on one H100.", "r²SCAN relaxation of carriers that the clean core traps, in the dipole's cell, with a search for lower electronic states, in our DFT code (576 atoms): 379 s on one H200.", "HSE06 single point of carriers that the clean core traps, in the dipole's cell, with a search for lower electronic states, in our DFT code (576 atoms): 240 s on one H200.", "r²SCAN relaxation of carriers that the clean core traps, in the dipole's cell, with a search for lower electronic states, in our DFT code, 7 runs (576 atoms): 55 to 415 s each on one H100.", "HSE06 single point of carriers that the clean core traps, in the dipole's cell, with a search for lower electronic states, in our DFT code, 2 runs (576 atoms): 127 to 142 s each on one H100.", "dielectric-dependent r²SCAN hybrid single point of the defect in the dipole's cell, with a search for lower electronic states, in our DFT code (576 atoms): 163 s on one H100.", "dielectric-dependent r²SCAN hybrid single point of the host alone in the dipole's cell, with a search for lower electronic states, in our DFT code (576 atoms): 153 s on one H100.", "r²SCAN relaxation of the host alone in the perfect supercell, with a search for lower electronic states, in our DFT code (576 atoms): 46 s on one H100.", "r²SCAN relaxation of the defect in the perfect supercell, with a search for lower electronic states, in our DFT code, 8 runs (576 atoms): 48 to 127 s each on one H100.", "HSE06 single point of the defect in the perfect supercell, with a search for lower electronic states, in our DFT code, 3 runs (576 atoms): 133 to 138 s each on one H100.", "HSE06 single point of the host alone in the perfect supercell, with a search for lower electronic states, in our DFT code (576 atoms): 111 s on one H200.", "dielectric-dependent r²SCAN hybrid single point of the defect in the perfect supercell, with a search for lower electronic states, in our DFT code (576 atoms): 166 s on one H100.", "dielectric-dependent r²SCAN hybrid single point of the host alone in the perfect supercell, with a search for lower electronic states, in our DFT code (576 atoms): 148 s on one H200."]}